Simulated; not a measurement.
{"formula": "BaV2O6", "space_group": "C2/m", "property": "spin–orbit splittings at the band edges", "method": {"name": "r²SCAN with spin–orbit coupling", "program": "dft", "known_error": "In our tests on 11 semiconductors with no atom heavier than tellurium, r²SCAN's split-off energies were typically 5% under the measured ones (in Carrier and Wei, arXiv:cond-mat/0403409), while its gaps are usually too narrow, and its spin splittings have had only one test against measurement (Sakano et al., arXiv:1205.3005)."}, "notes": ["The bands, and so the gap, were made self-consistent with spin–orbit coupling, with no atom moved.", "The crystal has an inversion, which with time reversal keeps every level twofold, so no band's spins are split.", "Coordinates of k are in the reciprocal axes of the conventional cell.", "The remaining notes are on the crystal's structure and ground state.", "In our tests on thirteen oxides of pentavalent V, the gap in r²SCAN was from 13% narrower than the measured one to 30% wider, and more often wider."], "values": {"r²SCAN_gap_without_the_coupling_eV": 2.77, "r²SCAN_gap_with_the_coupling_eV": 2.77, "valence_top_at": "zone-boundary point k = (0.5, 0.5, 0)", "conduction_bottom_at": "near k = (0.8, 0, 0.3)", "valence_spin_splitting_meV": 0, "valence_spin_splitting_coefficient_α_eV_Å": 0, "conduction_spin_splitting_meV": 0, "conduction_spin_splitting_coefficient_α_eV_Å": 0}, "structure": {"cell": {"a": 9.112, "b": 3.659, "c": 7.66, "beta": 104.9}, "sites": [["Ba", "2a", 0, 0, 0], ["V", "4i", 0.1794, 0, 0.6241], ["O", "4i", 0.0101, 0, 0.6663], ["O", "4i", 0.2945, 0, 0.8342], ["O", "4i", 0.3054, 0, 0.4377]], "relaxed_in": "r²SCAN", "starting_structure": "a calculated one from the Alexandria database"}, "ground_state": {"method": "r²SCAN", "program": "dft", "energy_above_hull_meV_per_atom": 83, "magnetic_order": "none"}, "notes_on_the_results": {"notes": ["Without the coupling, neither edge is a threefold level that lies clear of the other bands, so no split-off energy is given.", "The remaining notes are on the crystal's structure and ground state.", "The crystal lies 83 meV per atom above another structure of this formula, one from the Materials Project in space group C222."]}, "run_times": {"this_property": ["r²SCAN+SOC single point with band energies (9 atoms, 80 k-points, with a search for the band edges over many further k-points): 9 s on 16 vCPUs (AMD EPYC)."]}}